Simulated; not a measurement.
{"property": "capture of carriers at a defect's level", "host": "α-quartz SiO₂", "formula": "SiO2", "space_group": "P3_221", "defect": "Pb on a site of Si", "symbol": "Pb_Si", "level": "(0/-1)", "series": ["Capture at the levels of Pb_Si in α-quartz SiO₂", "Capture at the (0/-1) level of Pb_Si in α-quartz SiO₂, alone and with a neighbouring defect", "Capture at the (0/-1) level of defects on a site of Si in α-quartz SiO₂", "Capture at the (0/-1) level of Pb on a cation's site, in several hosts"], "method": "Every value is calculated by DFT, and not measured, in our plane-wave PAW DFT code. Each is under its method's name: the screened hybrid HSE06; DD-r²SCAN, which is r²SCAN with a share of 1/ε∞ = 0.417 of unscreened exact exchange; the middle-range hybrid HISS; or plain r²SCAN, whose gap is too narrow. The cell has 144 sites, on r²SCAN's lattice, with one mean-value k-point and smooth cutoffs centred on 510 eV (HSE06 and HISS) and 540 eV (DD-r²SCAN and r²SCAN). Each charge's start came from a search of many sites, shapes and spins in r²SCAN and HSE06. HSE06 relaxed those starts. To find two states that a downhill path joins, one charge's structure is then given the other charge and relaxed. Each method relaxed both states at those spins, and followed each along the line through the minima, with closed shells kept unpolarised. Lower electronic states were searched for at both minima's structures, and not at the other points. The points take a looser SCF tolerance than the default, which moved a test's energy by under 0.2 meV. Where the carrier leaves its orbital on the defect, the difference of the two curves is extended as a straight line. Levels have Kumagai and Oba's correction (Phys. Rev. B 89, 195205), and count from that method's own band edges. The ions beyond the cell are added, as a second vibration that a point charge displaces, to the relaxation energies, Huang–Rhys factors, light, barriers and cross-sections. Cross-sections follow Alkauskas, Yan and Van de Walle (Phys. Rev. B 90, 075202), on each method's anharmonic curves. All take HSE06's electron–phonon coupling with the bands within 26 meV of the edge, uncorrected for the cell's charge, and a point charge's Sommerfeld factor at HSE06's harmonic mean mass. That analysis is by our own code. There is no spin–orbit coupling, dispersion term, vibrational entropy or narrowing of the gap by vibrations.", "lab_check": {"result": "This kind missed most of the marks that were set before it was compared with measurements. Only its levels passed. The figures are HSE06's, mostly for Si, Ge and GaN, and no gate oxide or silicon nitride was checked.", "levels": "Passed in HSE06 and DD-r²SCAN, and missed in the other two. 55 of 57 were found, and missed by 0.13 eV on average (10% of the gap), and by up to 0.67. DD-r²SCAN's missed by 0.13, HISS's by 0.18 and r²SCAN's by 0.28. Differences within a host missed by 0.14 eV, which is 90% of their mean size, though those over 0.2 eV had the right sign in 93% of pairs. The only three in oxides (Ga₂O₃ and ZnO) were all about 0.4 eV too shallow (34 to 71% of their depth). HSE06's gaps of GaN and AlN are 8% too narrow, and the other hybrids' 5 to 16% too wide. Oxides' gaps may be further off.", "relaxation_energies": "Missed. 20 were too large by 0.17 eV on average (53% of the measured mean), as an offset and not a factor, and the other hybrids' were larger still. In GaN about 0.07 eV of that comes from how the measured ones are defined. Changes within a host were good to 28%, and those over 0.1 eV had the right sign in 96% of pairs. Ten phonon energies were 37% too low, largely as they leave out the ions beyond the cell.", "light": "Missed. All 16 energies were too low, by 0.45 eV on average (17%; DD-r²SCAN's missed by 12% and HISS's by 11%) and by up to 1.3 in ZnO, though changes over 0.2 eV within a host all had the right sign. Ten widths in GaN were within 11% on average, but their order was unreliable.", "cross_sections": "Missed badly. 30 of 44 got a value. The 16 that release under three times their relaxation energy were off by a median factor of 10, and by up to 10⁵. The other 14 were off by a median factor of about 6,000, and by up to 10¹⁰ or more, nearly all too low, as were all 7 at attractive centres.", "barriers": "Missed. The cross-sections' own had a value for only 11, which missed by 0.02 eV on average, or as much as their size. Of the 16 classical barriers on the curves, 8 were under 0.1 eV, and the rest were 0.12 to 2.3 eV. So a high barrier or a small cross-section here doesn't show that the real capture is slow."}, "known_error": "A random sample, of 69 levels of 25 defects, was repeated in HSE06 in a cell about twice as large, at one k-point. In gaps over 2 eV the levels moved by 0.3% of the gap on average, the relaxation energies by 1.5% of their mean and the barriers by 5% of theirs. In narrower gaps those were 1.3%, 7% and 27%, the last mostly in a few cases. Cross-sections typically moved under twofold, but at worst by over 10⁵ (in Ge). By the later, fuller set of those repeats, about one in nine distances between the minima, and one in seven Huang–Rhys factors, moved by 10% or more. Searching 26 crossings in all coordinates changed their barriers by about 20% of their mean, and lowered 5 by over 0.1 eV. In a small cell, VASP's HSE06 repeated 172 sums of the two relaxation energies to 0.3% of their mean in the wider gaps, and to 0.5% in the narrower. In one more it ended in another electronic state, and was 55% higher. A barrier that rests on an extended curve is rough. Searching 47 defects again, with three times the random moves, found a state that was over 0.1 eV lower at 5 of their 154 stable charges (3%), all in oxides.", "definitions": "Q is the mass-weighted distance along the straight line from the higher charge's minimum (x = 0) to the lower's (x = 1). A charge's relaxation energy is its energy at the other's structure above its own minimum. Its phonon energy is from the cell's curvature along Q about that minimum, and its Huang–Rhys factor counts the phonons in its relaxation. A barrier on the curves is the least classical energy at which the two states meet, with the carrier at its band's edge. Tunnelling or a crossing off the line can make a real activation energy far lower, and a repulsive centre's field adds to it. Marcus's is (released − λ)²/4λ, for the mean relaxation energy λ, where the two are within twofold. A capture is inverted if it releases more than the final charge's relaxation energy. Light's energies are vertical ones, between the level and that band's edge. They're given where they lie in the gap and both charges keep the carrier on the defect, and don't show that it glows. A width is at half height, for a Gaussian. It takes one vibration along the line for all those in the cell, and so is narrower than they would give wherever soft and stiff ones both take part. A cross-section is for direct capture by many phonons alone, into one final structure, and is the coefficient over √(3kT/m), with the density-of-states mass. It leaves out capture through excited or hydrogen-like states, other vibrations, Auger capture and light, so a real one can be far larger. The carrier is taken to be in its band, though many oxides trap holes by themselves. A host's atom between the sites, with an empty site beside it, has sometimes just swung aside by about 1 Å, with its bonds whole. A small v is a vacancy.", "notes_with_values_in_HSE06_unless_they_name_another_method": ["Some of these results are doubtful; see the notes after them."], "band_gap_eV": {"HSE06": 7.82, "DD-r²SCAN": 10.58, "HISS": 8.97, "r²SCAN": 6.61}, "level_above_valence_band_eV": {"HSE06": 4.74, "DD-r²SCAN": 6.51, "HISS": 5.6, "r²SCAN": 3.71}, "distance_between_the_minima_u½Å": {"HSE06": 5.24, "DD-r²SCAN": 6.27, "HISS": 5.85, "r²SCAN": 5.46}, "longest_move_of_an_atom_Å": {"HSE06": 0.51, "DD-r²SCAN": 0.65, "HISS": 0.59, "r²SCAN": 0.53}, "part_of_each_relaxation_energy_from_ions_beyond_the_cell_eV": 0.33, "states": [{"charge": 0, "net_spin_μB": 0, "structure_in_HSE06": "One Pb lies on a 4-fold site of Si, with 4 O at 1.99 to 2.00 Å.", "relaxation_energy_eV": {"HSE06": 1.53, "DD-r²SCAN": 1.82, "HISS": 1.75, "r²SCAN": 1.41}, "phonon_energy_meV": {"HSE06": 19, "DD-r²SCAN": 17, "HISS": 18, "r²SCAN": 17}, "Huang_Rhys_factor": {"HSE06": 66.0, "DD-r²SCAN": 88.0, "HISS": 81.0, "r²SCAN": 65.0}}, {"charge": -1, "net_spin_μB": 1, "structure_in_HSE06": "One Pb lies 0.30 Å from a 4-fold site of Si, with 4 O at 2.10 to 2.18 Å.", "relaxation_energy_eV": {"HSE06": 1.34, "DD-r²SCAN": 1.52, "HISS": 1.48, "r²SCAN": 1.26}, "phonon_energy_meV": {"HSE06": 21, "DD-r²SCAN": 21, "HISS": 21, "r²SCAN": 20}, "Huang_Rhys_factor": {"HSE06": 51.0, "DD-r²SCAN": 58.0, "HISS": 57.0, "r²SCAN": 50.0}}], "electron_capture": {"reaction": "Pb_Si(0) + e⁻ → Pb_Si(-1)", "centre": "neutral", "energy_released_eV": {"HSE06": 3.09, "DD-r²SCAN": 4.07, "HISS": 3.38, "r²SCAN": 2.9}, "barrier_on_the_curves_eV": {"DD-r²SCAN": "not found, as the level stops moving", "HISS": "not found, as the level stops moving"}, "Marcus's_barrier_eV": {"HSE06": 0.48, "DD-r²SCAN": 0.86, "HISS": 0.48, "r²SCAN": 0.46}, "emitted_light_eV": {"HSE06": 1.75, "DD-r²SCAN": 2.54, "HISS": 1.89, "r²SCAN": 1.63}, "its_width_at_0_K_eV": {"HSE06": 0.53, "DD-r²SCAN": 0.51, "HISS": 0.53, "r²SCAN": 0.52}, "absorbed_light_that_frees_the_carrier_eV": {"HSE06": 4.61, "DD-r²SCAN": 5.89, "HISS": 5.13, "r²SCAN": 4.3}, "doubts_on_the_cross_section": "With the coupling at Pb_Si(0) instead, HSE06 gives 1.7e-21 cm².", "direct_multiphonon_cross_section_at_300_K_cm²": {"HSE06": 2.9e-20, "r²SCAN": 1e-19}, "in_HSE06": {"coupling_eV_per_u½Å": 0.038, "coupling_taken_at": "Pb_Si(-1)", "Sommerfeld_factor_at_300_K": 1.0, "coefficient_at_300_K_cm³_per_s": 4.9e-13, "cross_section_cm²": {"150 K": 1.5e-20, "450 K": 6.8e-20}, "its_activation_energy_near_300_K_eV": 0.04}}, "hole_capture": {"reaction": "Pb_Si(-1) + h⁺ → Pb_Si(0)", "centre": "attractive", "energy_released_eV": {"HSE06": 4.74, "DD-r²SCAN": 6.51, "HISS": 5.6, "r²SCAN": 3.71}, "barrier_on_the_curves_eV": {"HSE06": "over 2.5", "DD-r²SCAN": "over 2.5", "HISS": "over 2.5"}, "Marcus's_barrier_eV": {"HSE06": 1.9, "DD-r²SCAN": "over 2.5", "HISS": 2.45, "r²SCAN": 1.05}, "emitted_light_eV": {"HSE06": 3.21, "DD-r²SCAN": 4.69, "HISS": 3.85, "r²SCAN": 2.3}, "its_width_at_0_K_eV": {"HSE06": 0.59, "DD-r²SCAN": 0.61, "HISS": 0.61, "r²SCAN": 0.57}, "absorbed_light_that_frees_the_carrier_eV": {"HSE06": 6.07, "DD-r²SCAN": 8.04, "HISS": 7.08, "r²SCAN": 4.97}, "doubts_on_the_cross_section": "In HSE06 the capture releases over three times its relaxation energy, where one vibration gives far too little, and other routes usually take over. An attractive centre often captures much faster through its hydrogen-like states.", "direct_multiphonon_cross_section_at_300_K_cm²": {"HSE06": "under 1e-24", "DD-r²SCAN": "under 1e-24", "HISS": "under 1e-24", "r²SCAN": 5.9e-21}, "in_HSE06": {"coupling_eV_per_u½Å": 0.023, "coupling_taken_at": "Pb_Si(0)", "Sommerfeld_factor_at_300_K": 63.0}}, "agreement_between_methods": {"the_level_lies": {"in the gap's upper half": "HSE06, DD-r²SCAN, HISS and r²SCAN"}, "the_lower_barrier_on_the_curves_is": {"the electron's": "HSE06 and r²SCAN"}, "the_electron's_capture_is": {"inverted": "HSE06, DD-r²SCAN, HISS and r²SCAN"}, "the_hole's_capture_is": {"inverted": "HSE06, DD-r²SCAN, HISS and r²SCAN"}, "range_of_λ_among_the_hybrids_as_percent_of_its_mean": 15}, "atoms_in_HSE06": {"orbital_that_takes_the_carrier": "By Löwdin's projections at x = 0.4 and one k-point, which can make like atoms differ, it has 44% on Pb1 (mostly s), 14% on O3 (mostly p), 12% on O1 (mostly p), 10% on O2 (mostly p) and 8% on O4 (mostly p), and 1% on the half of the atoms that is furthest from the defect.", "bonds_and_near_distances_that_change_most_Å_from_0_to_-1": ["O3–Pb1 2.001 → 2.183", "O1–Pb1 1.991 → 2.131", "O2–Pb1 1.992 → 2.099", "O4–Pb1 2.002 → 2.105", "O4–Si2 1.607 → 1.571", "O2–Si1 1.612 → 1.581"], "columns": "atom | place at x = 0, in Å from the defect's middle | move to x = 1, in Å | moments at x = 0 and 1, in μB | Bader charges likewise", "nearest_atoms": ["Pb1 | 0.00 0.00 0.00 | -0.12 0.15 0.11 | 0.00 0.33 | 2.27 1.79", "O1 | -0.65 1.76 -0.66 | 0.32 0.18 -0.36 | 0.00 0.18 | -1.40 -1.45", "O2 | 1.85 0.37 0.63 | 0.07 -0.06 -0.11 | 0.00 0.10 | -1.39 -1.48", "O3 | -1.09 -0.77 1.49 | -0.09 -0.30 0.09 | 0.00 0.24 | -1.40 -1.43", "O4 | -0.11 -1.34 -1.48 | 0.05 0.09 0.02 | 0.00 0.06 | -1.40 -1.50", "Si1 | 2.61 -0.35 1.86 | 0.01 0.00 -0.09 | 0.00 0.01 | 3.34 3.33", "Si2 | 0.98 -2.45 -1.90 | -0.02 0.06 0.03 | 0.00 0.01 | 3.34 3.33", "O5 | -0.78 2.60 -3.14 | -0.20 0.12 -0.23 | 0.00 0.01 | -1.68 -1.68"]}, "curves_in_HSE06": {"columns": "x | Q in u½Å | the cell's energy in eV above its own minimum, of Pb_Si(0) | of Pb_Si(-1). Brackets mark a point that the curve leaves out, as one charge's electrons are changing their state there or before it, and a dash one that wasn't obtained.", "points": ["-1.36 | -7.15 | 2.642 | 4.504", "-1.05 | -5.49 | 1.438 | 3.281", "-0.71 | -3.74 | 0.623 | 2.354", "-0.35 | -1.83 | 0.142 | 1.601", "0.00 | 0.00 | 0.000 | 1.006", "0.20 | 1.05 | 0.046 | 0.700", "0.40 | 2.10 | 0.185 | 0.426", "0.60 | 3.14 | 0.420 | 0.204", "0.80 | 4.19 | 0.756 | 0.054", "1.00 | 5.24 | 1.194 | 0.000", "1.33 | 6.95 | 2.133 | 0.162", "1.62 | 8.51 | 3.222 | 0.612", "1.93 | 10.12 | 4.581 | 1.403", "2.26 | 11.83 | 6.259 | 2.596"]}, "host_crystal": {"primitive_cell_Å": ["4.9192 0.0000 0.0000", "-2.4596 4.2602 0.0000", "0.0000 0.0000 5.4160"], "supercell_matrix": [[-2, 1, 0], [-2, -3, 0], [2, 1, 2]], "nearest_image_Å": 13, "means_over_directions_in_r²SCAN": {"optical_permittivity": 2.4, "static_permittivity": 4.5, "mean_longitudinal_optical_phonon_meV": 124}, "masses_of_one_band_and_valley_in_HSE06": {"electron": {"density_of_states": 0.49, "harmonic_mean": 0.49}, "hole": {"density_of_states": 4.2, "harmonic_mean": 3.0}}}, "notes_on_the_results": {"notes_with_values_in_HSE06_unless_they_name_another_method": ["In DD-r²SCAN and HISS the level stops moving along the line before it reaches the conduction band. An excited state, which an extended curve may follow, or other motions could still take it there, so this doesn't show that electrons are captured slowly.", "In DD-r²SCAN an atom moves by over 0.6 Å, so one straight vibration describes the change only roughly.", "A level that involves a strongly relaxed state can depend on the cell. "]}, "run_times": ["HSE06 relaxation and search for lower electronic states in our DFT code, 3 runs (144 atoms): 20 to 24 s each on one H200.", "HSE06 in our DFT code: both charges' relaxations, the points of both curves, and the searches for lower electronic states (144 atoms): 138 s on one H200.", "HSE06 relaxation of the perfect supercell, and band edges in the primitive cell, in our DFT code (144 atoms): 15 s on one H200.", "HSE06 electron–phonon couplings with the band edges in our DFT code (144 atoms): 95 s on one H200.", "DD-r²SCAN in our DFT code: both charges' relaxations, the points of both curves, and the searches for lower electronic states (144 atoms): 239 s on one H200.", "DD-r²SCAN relaxation of the perfect supercell, and band edges in the primitive cell, in our DFT code (144 atoms): 14 s on one H200.", "HISS in our DFT code: both charges' relaxations, the points of both curves, and the searches for lower electronic states (144 atoms): 183 s on one H200.", "HISS relaxation of the perfect supercell, and band edges in the primitive cell, in our DFT code (144 atoms): 24 s on one H200.", "r²SCAN in our DFT code: both charges' relaxations, the points of both curves, and the searches for lower electronic states (144 atoms): 542 s on 32 vCPUs (AMD EPYC).", "r²SCAN relaxation of the perfect supercell, and band edges in the primitive cell, in our DFT code (144 atoms): 10 s on 32 vCPUs (AMD EPYC)."]}